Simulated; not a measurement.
{"step": "CHCC* → CH* + C2*", "face": "δ-Ni₂Si(100)", "about": "Part of a network of reactions for the thermal atomic layer deposition of Ni2Si on itself. The slab was cut from the crystal at rev-vdW-DF2's lattice (a = 5.016, b = 3.715, c = 7.040 Å), and is 6.9 Å thick, with its lowest 44% of atoms held and Ni outermost. In rev-vdW-DF2 it had the lowest surface energy, by only 1 to 3%, of 57 endings of 9 low-index faces that aren't polar, each in its smallest cell, at chemical potentials midway between those of the film's equilibria with its two neighbouring solids. In rev-vdW-DF2's tests of this slab with Cl, CO and an adatom, a finer k-mesh than the energies' moved an energy of adsorption by up to 0.007 eV (0.5%), a wider cell (where the site was the same) by 0.009 eV (0.7%), and more held layers by 0.07 eV (5.0%), where the percentages are of those energies' mean size. The film is taken to be this form of the crystal, though it may grow in another, or be amorphous.", "method": "Plane-wave PAW DFT in our DFT code. rev-vdW-DF2 made the structures and vibrations, from starts that learned potentials proposed, and r²SCAN+rVV10, optB88-vdW and RPBE are single points on those structures. optB88-vdW is close kin to rev-vdW-DF2, so their agreement shows little, and RPBE has no dispersion, so it binds large fragments too weakly. A star marks what is adsorbed. Each fragment is alone in its cell on a clean face, where a film that grows is crowded and rough. Energies are electronic, with no zero-point energy unless they say so. The slab is Ni48Si24, with its lowest 32 atoms held, in a cell of 1.05 nm² by 22.5 Å, with a dipole correction. Its k-mesh is 2×2 shifted for structures and 3×3 for energies, which are extrapolated from a Gaussian smearing of 0.2 eV. Each energy had a search for lower electronic states. rev-vdW-DF2's also tested for a magnet, and the other methods have spin only where it found one. Wavenumbers are with the slab held still, so by the reduced mass the stretch of a bond to one of its atoms is too low, by up to about half where that atom is much the lighter. Reactants and products are each at their lowest found, and apart, from runs that aren't among those timed here. Atoms count as bonded within 1.22 times the sum of their covalent radii plus 0.1 Å, and hollows of different stacking aren't told apart.", "search": "The learned potential PET-MAD began 18 scans and 40 guesses with the bonds half made, and refined the lowest, which it also tried at 24 other places. Another learned potential climbed from 32 copies of the lowest tops. DFT tried 3 of the lowest paths, and a lower one may exist. Moves between sites and conformers are taken to be faster than the step. One calculator jumped between all these structures, which is the likely cause of any warning on its trajectory's energy.", "known_errors": ["Against 15 barriers of small molecules on Ru, Rh, Ir and NiAl, derived from measurements (three are those of functionals that match molecular beams, one of them RPBE), the mean absolute error was 0.41 eV (46% of the mean size) in rev-vdW-DF2, 0.50 (55%) in r²SCAN+rVV10, 0.35 (39%) in optB88-vdW and 0.16 (18%) in RPBE. On average rev-vdW-DF2 put the 7 from the gas 0.56 eV (77%) too low, the 5 splittings on the surface 0.29 eV (31%) too low and the 3 recombinations 0.28 eV (22%) too high. In rev-vdW-DF2, 29 differences between them of over 0.2 eV (0.87 on average) were 58% off, and 86% had the right sign. So rev-vdW-DF2 missed our pass mark (0.2 eV and 25%, with differences under 50% off and 85% right in sign). RPBE met it. Trends between faces are barely tested. No measured case had a halogen, a precursor or a large ligand, or was on Mo or a silicide.", "A random 162 steps were searched again on PET-MAD alone, about three times as hard and from another seed. In rev-vdW-DF2 its top was over 0.1 eV lower (about 14% of a typical barrier) in 24, and that much higher in 11. Only 10 of the lower ones were converged saddles that lead to the products, and those were at most 0.5 eV lower.", "As a test of the program alone, VASP made r²SCAN+rVV10 single points on the same structures for 1099 steps of smaller fragments without spin. Its barriers differed from our DFT code's by a mean 0.004 eV (0.6% of their mean size), and by at most 0.03."], "outcome": "The top is a saddle that was converged on DFT's forces, with a negative curvature along its mode. DFT relaxations from its two sides gave the structures before and after it. Those could stop at 0.05 eV/Å, so either may be a shelf and no true minimum.", "top_above_the_reactants_eV": {"rev-vdW-DF2": 1.44, "r²SCAN+rVV10": 1.48, "optB88-vdW": 1.47, "RPBE": 1.51, "range": "0.07 eV, 5% of their mean size (0.04 eV without RPBE)"}, "reaction_energy_eV": {"rev-vdW-DF2": 0.44, "r²SCAN+rVV10": 0.44, "optB88-vdW": 0.47, "RPBE": 0.47, "range": "0.03 eV, 7% of their mean size (0.03 eV without RPBE)", "signs": "agree"}, "rates": {"about": "By transition-state theory, at kT/h over the highest in free energy of the top and the two sides, with no tunnelling, diffusion or count of equivalent paths. Where two fragments meet, a constant is per site, and is to be multiplied by both coverages. The adsorbate's atoms vibrate harmonically on a rigid slab, with imaginary modes and those under 50 cm⁻¹ raised to that, which understates the entropy of what is loosely bound.", "°C": [200, 300, 400], "forward": {"rev-vdW-DF2_zero_point_change_to_the_top_eV": -0.07, "rev-vdW-DF2_prefactor_over_the_top_at_300_°C_per_s": "4.3e+12", "log10_rate_constant_per_s": {"rev-vdW-DF2": [-2.0, 0.6, 2.4], "r²SCAN+rVV10": [-2.5, 0.2, 2.1], "optB88-vdW": [-2.4, 0.3, 2.1], "RPBE": [-2.8, 0.0, 1.9], "range": [0.8, 0.6, 0.5], "range_without_RPBE": [0.5, 0.4, 0.3]}}, "backward": {"rev-vdW-DF2_zero_point_change_to_the_top_eV": -0.03, "rev-vdW-DF2_prefactor_over_the_top_at_300_°C_per_s": "1.0e+13", "log10_rate_constant_per_s": {"rev-vdW-DF2": [2.6, 4.4, 5.8], "r²SCAN+rVV10": [2.2, 4.1, 5.5], "optB88-vdW": [2.5, 4.4, 5.7], "RPBE": [2.2, 4.1, 5.5], "range": [0.4, 0.3, 0.3], "range_without_RPBE": [0.4, 0.3, 0.3]}}}, "in_rev-vdW-DF2": {"apart": {"CHCC*": "C to 3 Ni and 1 Si; C to 1 Ni; C to 1 Ni and 1 Si", "CH*": "C to 3 Ni and 1 Si", "C2*": "C to 2 Ni and 1 Si (×2)"}, "along_the_path": {"before": {"eV_against_the_top_on_the_structures_mesh": -0.79, "parting_C2–C3_Å": 1.41, "bonded": "C to 2 Ni and 1 Si (×2); C to 3 Ni"}, "top": {"eV_against_the_top_on_the_structures_mesh": 0.0, "parting_C2–C3_Å": 2.07, "bonded": "C to 2 Ni and 1 Si (×2); C to 2 Ni"}, "after": {"eV_against_the_top_on_the_structures_mesh": -0.27, "parting_C2–C3_Å": 2.78, "bonded": "C to 2 Ni and 1 Si (×3)"}}, "at_the_top": {"bonds_to_the_slab_Å": {"C1–Si(s)": [1.86], "C1–Ni(s)": [1.95, 2.25], "C2–Ni(s)": [1.83, 2.21], "C3–Si(s)": [1.9], "C3–Ni(s)": [1.96, 2.04]}, "own_bonds_Å": {"C1–C2": 1.31, "C3–H4": 1.09}, "bader_charge_e": -2.05, "bader_charges_e": {"C1": -0.88, "C2": -0.35, "C3": -0.92, "H4": 0.1}, "work_function_eV": {"clean": 4.95, "with_it": 4.94}, "d_band_centre_of_the_bonded_atoms_when_clean_eV": -1.55, "largest_move_of_a_slab_atom_Å": 0.57, "wavenumbers_cm-1": "293i 238 302 352 403 456 548 555 693 839 1559 3048", "structure_Å": "C1 0.00 0.00 0.66; C2 1.25 -0.37 0.80; C3 2.79 1.00 0.65; H4 2.83 1.46 1.65; Ni(s) 0.88 -0.33 -1.38; Si(s) -1.38 -0.03 -0.58; Ni(s) 0.51 1.78 0.07; Ni(s) 2.89 -0.90 0.19; Si(s) 2.48 1.47 -1.16; Ni(s) 4.55 0.95 -0.37"}}, "run_times": ["a search for a fragment's poses with the learned potential PET-MAD (76 atoms): 391 s on 16 vCPUs (AMD EPYC).", "a search for a step's saddles with the learned potential PET-MAD (76 atoms): 834 s on 16 vCPUs (AMD EPYC).", "rev-vdW-DF2 search for a saddle and its ends in our DFT code, with the learned potential PET-MAD choosing the steps (76 atoms): 672 s on 16 vCPUs (AMD EPYC).", "rev-vdW-DF2 relaxation of a slab in our DFT code (72 atoms): 23 s on 16 vCPUs (AMD EPYC).", "rev-vdW-DF2 single point on a slab in our DFT code, with a search for lower electronic states, 3 runs (72 to 76 atoms): 21 to 734 s each on 16 vCPUs (AMD EPYC).", "r²SCAN+rVV10 single point on a slab in our DFT code, with a search for lower electronic states, 2 runs (72 to 76 atoms): 89 to 209 s each on 16 vCPUs (AMD EPYC, Intel Xeon).", "optB88-vdW single point on a slab in our DFT code, with a search for lower electronic states, 2 runs (72 to 76 atoms): 32 to 99 s each on 16 vCPUs (AMD EPYC).", "RPBE single point on a slab in our DFT code, with a search for lower electronic states, 2 runs (72 to 76 atoms): 26 to 36 s each on 16 vCPUs (AMD EPYC).", "searches for saddles and their ends with a learned potential, and not DFT (76 atoms): 6 s on one shared H100.", "rev-vdW-DF2 force constants of an adsorbate by finite differences in our DFT code (76 atoms): 288 s on 16 vCPUs (AMD EPYC)."]}